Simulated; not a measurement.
{"material": "amorphous Hf₀.₇La₀.₃O₁.₅₉N₀.₁₈ on GaN", "family": "amorphous insulators on GaN and silicon carbide", "design": {"channel": "GaN", "host": "Hf", "guest": "La", "share": 0.3, "nitrogen": 0.1}, "what": "one cell of amorphous Hf₀.₇La₀.₃O₁.₅₉N₀.₁₈", "formula": "Hf24La10N6O54", "method": "Quenched from the melt with the learned potential PET-MAD, which also gave the vibrations, and relaxed with its cell in r²SCAN (our DFT code). The gap with vibrations is from one snapshot, so its difference from the gap at rest is noisy. A gap is at Γ. It passes over one filled level for every 20 anions, and up to as many empty ones that are spread over fewer than ten atoms. The optical permittivity is from r²SCAN in VASP.", "check_against_measurements": {"summary": "Barriers for holes were compared with 18 photoemission values from three groups, mostly of simple oxides on GaN. A change of insulator within one group's values was 0.63 eV off, against 1.03 eV for predicting no change, but among the metal oxides alone it was hardly better than predicting no change. Barriers for electrons failed the same check (1.6 eV off, no better than no change), and oxynitrides, the interface's own dipole and the other properties are unchecked.", "properties": {"barrier for holes": {"bar": "missed, with an error in a change of 0.63 eV, where 0.5 was allowed and predicting no change gives 1.03", "least_change_taken_as_resolved": "0.65 eV"}}, "failed": {"barrier for electrons": "an error in a change of 1.63 eV, against a bar of 0.50 and 1.60 for predicting no change"}}, "known_limit": "Against 12 measured cases on GaN and SiC, ten of this method's conduction edges were within about 0.8 eV, as often high as low. MgO's was about 3 eV too low, and that of an oxide of Al and Ti 1.5 eV too high. So a change in the barrier for electrons between insulators was no better than predicting none.", "caveats": ["By our own rule, a cell is partly crystallised if its cations' strongest Bragg peak is over half a perfect crystal's. Glassy ones have 0.15 to 0.4 of it, and some lie between.", "The hybrid's gaps of these glasses can miss those of real films by about 2 eV either way. Silica's is 9.9 eV against a measured 8.9 (Afanas'ev and Stesmans, 2000), and MgO's barriers on GaN are 2.3 eV for holes and 0.1 for electrons, against a measured 1.2 and 2.8 (Supardan and colleagues, 2019)."], "quench_ps": 13.8, "partly_crystallised": false, "density_g_cm3": 8.223, "optical_permittivity_zz": 4.37, "gap_ev": {"r2scan": 3.815, "hse06": 4.775, "dielectric_dependent_pbe0": 5.339, "dielectric_dependent_pbe0_with_vibrations": 5.208}, "cations": {"Hf": {"anions_around": 6.25, "median_bond_angstrom": 2.112}, "La": {"anions_around": 7.4, "median_bond_angstrom": 2.519}}, "largest_force_left_ev_angstrom": 0.035, "structure_from_learned_potential": {"lattice_angstrom": [[11.059, 0.0, 0.0], [0.0, 11.059, 0.0], [0.0, 0.0, 11.059]], "sites_fractional": [["Hf", 0.3202, 0.4037, 0.5912], ["O", 0.2715, 0.0544, 0.8766], ["Hf", 0.4938, 0.63, 0.3569], ["Hf", 0.7635, 0.0956, 0.4409], ["O", 0.0497, 0.9784, 0.7012], ["Hf", 0.4347, 0.877, 0.5203], ["Hf", 0.2608, 0.2318, 0.2508], ["O", 0.0342, 0.6855, 0.8955], ["O", 0.6317, 0.6601, 0.4892], ["O", 0.4519, 0.2822, 0.2191], ["O", 0.363, 0.553, 0.6894], ["O", 0.2259, 0.7988, 0.7786], ["O", 0.4087, 0.0255, 0.4018], ["Hf", 0.9666, 0.5744, 0.0417], ["O", 0.1791, 0.1204, 0.3735], ["Hf", 0.7497, 0.5426, 0.215], ["O", 0.5119, 0.1534, 0.9991], ["Hf", 0.5427, 0.3229, 0.0543], ["O", 0.6507, 0.9501, 0.5048], ["N", 0.8833, 0.4346, 0.1378], ["O", 0.3435, 0.389, 0.0277], ["La", 0.1715, 0.6919, 0.5728], ["O", 0.729, 0.1249, 0.805], ["La", 0.0033, 0.417, 0.3809], ["Hf", 0.5301, 0.6268, 0.6425], ["O", 0.7332, 0.7182, 0.6994], ["O", 0.086, 0.8754, 0.2038], ["La", 0.186, 0.2383, 0.9457], ["N", 0.3831, 0.6426, 0.2115], ["N", 0.8383, 0.9071, 0.855], ["O", 0.1872, 0.1383, 0.6175], ["La", 0.3064, 0.899, 0.253], ["O", 0.7118, 0.2586, 0.0702], ["O", 0.4364, 0.2635, 0.6212], ["Hf", 0.4073, 0.0091, 0.0013], ["O", 0.5452, 0.9149, 0.9167], ["N", 0.542, 0.3735, 0.8694], ["N", 0.7715, 0.9895, 0.2778], ["O", 0.5942, 0.4743, 0.2961], ["Hf", 0.2702, 0.5253, 0.1408], ["O", 0.9603, 0.6546, 0.6526], ["O", 0.6696, 0.4986, 0.6728], ["Hf", 0.6904, 0.8414, 0.3563], ["O", 0.8145, 0.6261, 0.9322], ["O", 0.1062, 0.2295, 0.1435], ["Hf", 0.3894, 0.4731, 0.859], ["O", 0.079, 0.6429, 0.3891], ["O", 0.2574, 0.3703, 0.776], ["La", 0.6485, 0.9266, 0.7348], ["O", 0.8928, 0.4331, 0.5743], ["O", 0.2996, 0.0889, 0.1369], ["O", 0.3358, 0.2927, 0.4228], ["Hf", 0.8818, 0.741, 0.8038], ["O", 0.1306, 0.6326, 0.1024], ["O", 0.321, 0.6116, 0.9611], ["O", 0.0376, 0.4244, 0.9531], ["O", 0.9016, 0.117, 0.0183], ["Hf", 0.9042, 0.0677, 0.7949], ["O", 0.9375, 0.1709, 0.4028], ["Hf", 0.5219, 0.3346, 0.3829], ["O", 0.0049, 0.2215, 0.8305], ["N", 0.6517, 0.2346, 0.4588], ["O", 0.4964, 0.9259, 0.1413], ["O", 0.0164, 0.9186, 0.4272], ["Hf", 0.3397, 0.1347, 0.5218], ["La", 0.0162, 0.4181, 0.7328], ["O", 0.2037, 0.4122, 0.262], ["Hf", 0.9829, 0.7681, 0.3129], ["La", 0.6992, 0.043, 0.0476], ["O", 0.6287, 0.506, 0.0566], ["Hf", 0.805, 0.5997, 0.5511], ["O", 0.5305, 0.6179, 0.8398], ["Hf", 0.0398, 0.0623, 0.5213], ["Hf", 0.6772, 0.5102, 0.8734], ["O", 0.4968, 0.7991, 0.6719], ["O", 0.4094, 0.0192, 0.6519], ["Hf", 0.1993, 0.7395, 0.9469], ["O", 0.809, 0.3797, 0.8524], ["O", 0.5028, 0.8196, 0.3596], ["O", 0.2482, 0.8932, 0.543], ["O", 0.3784, 0.6943, 0.4965], ["O", 0.1512, 0.4524, 0.5532], ["La", 0.6463, 0.2794, 0.6863], ["O", 0.3, 0.853, 0.0363], ["O", 0.8266, 0.5256, 0.3776], ["O", 0.8877, 0.6782, 0.1796], ["Hf", 0.2334, 0.9718, 0.7207], ["La", 0.9938, 0.0626, 0.2161], ["Hf", 0.883, 0.3034, 0.0017], ["O", 0.4643, 0.4805, 0.491], ["O", 0.8655, 0.0818, 0.6049], ["O", 0.6451, 0.7009, 0.2314], ["O", 0.8353, 0.7575, 0.4287], ["La", 0.5153, 0.7291, 0.0512]]}, "structure_after_r2scan": {"lattice_angstrom": [[11.01, 0.044, 0.307], [0.044, 11.288, -0.076], [0.307, -0.076, 10.768]], "sites_fractional": [["Hf", 0.3262, 0.4103, 0.6015], ["O", 0.2515, 0.0558, 0.8875], ["Hf", 0.4948, 0.631, 0.3619], ["Hf", 0.769, 0.0871, 0.4314], ["O", 0.0443, 0.9618, 0.686], ["Hf", 0.4426, 0.8828, 0.5296], ["Hf", 0.261, 0.2401, 0.2581], ["O", 0.0384, 0.6772, 0.8979], ["O", 0.6383, 0.6698, 0.4896], ["O", 0.4515, 0.2798, 0.2262], ["O", 0.3605, 0.5603, 0.7036], ["O", 0.215, 0.8137, 0.807], ["O", 0.4266, 0.035, 0.4129], ["Hf", 0.9653, 0.5644, 0.035], ["O", 0.1968, 0.1149, 0.3801], ["Hf", 0.7414, 0.539, 0.2092], ["O", 0.4984, 0.1613, 0.9862], ["Hf", 0.5357, 0.3229, 0.0495], ["O", 0.6537, 0.9468, 0.5038], ["N", 0.8768, 0.4224, 0.136], ["O", 0.3368, 0.3959, 0.0441], ["La", 0.1735, 0.6883, 0.5757], ["O", 0.736, 0.1258, 0.7992], ["La", 0.9686, 0.3733, 0.3427], ["Hf", 0.5263, 0.6377, 0.6497], ["O", 0.7385, 0.7189, 0.7081], ["O", 0.0814, 0.8532, 0.1322], ["La", 0.1814, 0.2467, 0.9465], ["N", 0.3767, 0.6446, 0.2277], ["N", 0.8418, 0.9058, 0.8616], ["O", 0.1772, 0.1329, 0.6219], ["La", 0.3161, 0.9228, 0.2697], ["O", 0.7024, 0.2542, 0.0659], ["O", 0.4573, 0.2676, 0.6011], ["Hf", 0.4013, 0.015, 0.9949], ["O", 0.5477, 0.9203, 0.9187], ["N", 0.5375, 0.3842, 0.8644], ["N", 0.7779, 0.9781, 0.2684], ["O", 0.5911, 0.4704, 0.3002], ["Hf", 0.2598, 0.5329, 0.1621], ["O", 0.9604, 0.6416, 0.6505], ["O", 0.6677, 0.5075, 0.668], ["Hf", 0.6994, 0.8314, 0.3551], ["O", 0.8147, 0.6199, 0.9326], ["O", 0.0975, 0.2338, 0.1595], ["Hf", 0.3826, 0.4855, 0.8736], ["O", 0.1095, 0.6666, 0.3813], ["O", 0.269, 0.3686, 0.7846], ["La", 0.6609, 0.9266, 0.734], ["O", 0.8831, 0.4209, 0.5677], ["O", 0.2908, 0.0948, 0.1392], ["O", 0.3277, 0.2981, 0.4325], ["Hf", 0.8865, 0.739, 0.8085], ["O", 0.1095, 0.6256, 0.1269], ["O", 0.3031, 0.6204, 0.9829], ["O", 0.0351, 0.416, 0.9453], ["O", 0.9006, 0.1155, 0.0125], ["Hf", 0.908, 0.0629, 0.7924], ["O", 0.9468, 0.1538, 0.3854], ["Hf", 0.5239, 0.3307, 0.3922], ["O", 0.9997, 0.2196, 0.8262], ["N", 0.6705, 0.2355, 0.4425], ["O", 0.497, 0.9533, 0.1464], ["O", 0.0443, 0.9179, 0.3772], ["Hf", 0.3418, 0.1405, 0.5318], ["La", 0.0124, 0.4153, 0.7189], ["O", 0.1874, 0.4105, 0.276], ["Hf", 0.9997, 0.7555, 0.2873], ["La", 0.688, 0.0399, 0.0564], ["O", 0.6247, 0.5005, 0.0568], ["Hf", 0.8078, 0.5948, 0.5471], ["O", 0.5258, 0.6254, 0.8519], ["Hf", 0.0512, 0.0465, 0.505], ["Hf", 0.6739, 0.5167, 0.8695], ["O", 0.5013, 0.8084, 0.683], ["O", 0.4004, 0.0237, 0.6639], ["Hf", 0.1793, 0.759, 0.9858], ["O", 0.8038, 0.3818, 0.8434], ["O", 0.5045, 0.8227, 0.3595], ["O", 0.2524, 0.8945, 0.5405], ["O", 0.3917, 0.7001, 0.5164], ["O", 0.1644, 0.4694, 0.5677], ["La", 0.6644, 0.2867, 0.6805], ["O", 0.3191, 0.8538, 0.0456], ["O", 0.8226, 0.5215, 0.3719], ["O", 0.8795, 0.6675, 0.1743], ["Hf", 0.2237, 0.9697, 0.7273], ["La", 0.0029, 0.0472, 0.1876], ["Hf", 0.8718, 0.2967, 0.9897], ["O", 0.4664, 0.4858, 0.4972], ["O", 0.8712, 0.0695, 0.5928], ["O", 0.6407, 0.6973, 0.2288], ["O", 0.8524, 0.7541, 0.4179], ["La", 0.503, 0.7376, 0.0543]]}, "run_times": ["r²SCAN and HSE06 on the channel's crystal in our DFT code (4 atoms): 11 s on 16 vCPUs (Intel Xeon).", "melt, quench and vibrations of the glass with PET-MAD, 6 runs (94 atoms): 1,290 to 2,328 s each on 4 vCPUs (AMD EPYC, Intel Xeon).", "r²SCAN relaxation of the glass in our DFT code, 6 runs (94 atoms): 141 to 1,200 s each on 16 vCPUs (AMD EPYC, Intel Xeon).", "levels of the glass in our DFT code, once with HSE06 and twice with dielectric-dependent PBE0, 6 runs (94 atoms): 397 to 1,052 s each on 16 vCPUs (AMD EPYC, Intel Xeon).", "melt and quench of the insulator on the channel with PET-MAD, 10 runs (279 atoms): 992 to 2,519 s each on 16 vCPUs (AMD EPYC, Intel Xeon).", "r²SCAN relaxation of the stack in our DFT code, 10 runs (369 atoms): 475 to 1,015 s each on 16 vCPUs (AMD EPYC, Intel Xeon)."]}